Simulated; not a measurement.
{"formula": "CsKPdCl6", "space_group": "P312", "property": "spin–orbit splittings at the band edges", "method": {"name": "r²SCAN with spin–orbit coupling", "program": "dft", "known_error": "In our tests on 11 semiconductors with no atom heavier than tellurium, r²SCAN's split-off energies were typically 5% under the measured ones (in Carrier and Wei, arXiv:cond-mat/0403409), while its gaps are usually too narrow, and its spin splittings have had only one test against measurement (Sakano et al., arXiv:1205.3005)."}, "notes": ["The bands, and so the gap, were made self-consistent with spin–orbit coupling, with no atom moved.", "Coordinates of k are in the reciprocal axes of the conventional cell.", "The remaining notes are on the crystal's structure and ground state.", "In our tests on compounds of Rh, Ir, Pd, Pt or Au with oxygen or a halogen, the gap in r²SCAN+rVV10 was typically 30 to 50% narrower than HSE06's, which may itself be too wide."], "values": {"r²SCAN_gap_without_the_coupling_eV": 1.88, "r²SCAN_gap_with_the_coupling_eV": 1.88, "valence_top_at": "M", "conduction_bottom_at": "near k = (0.67, −0.33, 0.12)", "valence_spin_splitting_meV": 0, "valence_spin_splitting_coefficient_α_eV_Å": "under 0.05", "conduction_spin_splitting_meV": 4}, "structure": {"cell": {"a": 7.36, "c": 6.611}, "sites": [["Cs", "1a", 0, 0, 0], ["K", "1d", "1/3", "2/3", 0.5], ["Pd", "1f", "2/3", "1/3", 0.5], ["Cl", "6l", 0.4114, 0.0749, 0.7057]], "relaxed_in": "r²SCAN+rVV10", "starting_structure": "a calculated one from the Alexandria database"}, "ground_state": {"method": "r²SCAN+rVV10", "program": "dft", "energy_above_hull_meV_per_atom": 139, "magnetic_order": "none"}, "notes_on_the_results": {"notes": ["Without the coupling, neither edge is a threefold level that lies clear of the other bands, so no split-off energy is given.", "Spins at the valence edge: the band's two branches lie within 1 meV of each other. Near M they have no splitting that is linear in k, or one with a coefficient under 0.05 eV Å. The fit gives about 0.019, which is too small to be resolved here.", "Spins at the conduction edge: the band's two branches lie 4.0 meV apart. The edge is a valley away from the k-points at which time reversal makes them meet, so it has no linear coefficient."]}, "run_times": {"this_property": ["r²SCAN single point, 2 runs (9 atoms): 11 s (36 k-points) and 19 s (150 k-points) on 4 vCPUs (Intel Xeon).", "r²SCAN single point with band energies, 2 runs (9 atoms, 36 k-points): 22 s (bands at 40 k-points) and 24 s (bands at 50 k-points) on 4 vCPUs (Intel Xeon).", "r²SCAN+SOC single point with band energies (9 atoms, 36 k-points, with a search for the band edges over many further k-points): 25 s on 16 vCPUs (Intel Xeon).", "Together these used 12 vCPU-minutes."]}}